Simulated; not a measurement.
{"formula": "SnB4O7", "space_group": "Pmn2_1", "property": "surface energy and band edges", "of": {"face": "(1 1 0)", "termination": "O, with Sn at 0.19 Å beneath it as cut"}, "method": {"name": "r²SCAN on a slab, with HSE06 for the band edges that are marked so", "program": "dft", "known_error": "In our tests on ten faces, ionisation energies were on average 0.4 eV off in HSE06 and 0.8 in r²SCAN, and up to 1.1 and 1.7 too low (MgO), and seven faces' affinities 0.3 and 0.4 eV off on average, and up to 0.9 and 1.2; the surface energy is untested."}, "notes": ["The cut parts groups that share a corner in the crystal, and leaves the bridging O on only one of them. Such a face may bond again in a way that wasn't found, and lie much lower.", "The band edges are the crystal's own, and leave out the face's states in the gap.", "The cut breaks 8.0 B–O (1.45 to 1.53 Å) and 4.0 Sn–O (2.35 Å) bonds per nm², for the two new faces together.", "The slab is bare and stoichiometric. A learned potential (PET-OMat) chose its cut and starting positions, from which r²SCAN relaxed it, with its middle held. A reconstruction may have been missed.", "The values leave out spin–orbit coupling.", "The remaining notes are on the crystal's structure and ground state.", "The measured crystal that matches it was made under high pressure, and may be only metastable at normal pressure.", "The gap in r²SCAN is typically 20 to 30% too narrow, by our tests."], "values": {"surface_energy_J_per_m2": 0.75, "ionisation_energy_eV": 6.45, "electron_affinity_eV": 2.39, "ionisation_energy_hse06_eV": 6.9, "electron_affinity_hse06_eV": 2.11, "gap_at_face_eV": 3.73, "empty_surface_states_below_conduction_bottom_eV": 0.33, "tensile_surface_stress_averaged_over_directions_N_per_m": 0.4, "outer_atoms_move_out_from_slab_middle_A": {"O": -0.05}}, "structure": {"cell": {"a": 10.872, "b": 4.451, "c": 4.237}, "sites": [["Sn", "2a", 0, 0.1705, 0], ["B", "4b", 0.1227, 0.6721, 0.445], ["B", "4b", 0.2489, 0.8238, 0.9143], ["O", "2a", 0, 0.768, 0.3361], ["O", "4b", 0.1382, 0.7273, 0.7744], ["O", "4b", 0.143, 0.3591, 0.3645], ["O", "4b", 0.2189, 0.8713, 0.2684]], "relaxed_in": "r²SCAN", "starting_structure": "a measured one from the Crystallography Open Database", "slab": {"atoms": 120, "thickness_A": 20.6, "surface_cell": {"a": 4.24, "b": 11.75, "gamma": 90.0}}}, "ground_state": {"method": "r²SCAN", "program": "dft", "energy_above_hull_meV_per_atom": 0, "magnetic_order": "none"}, "run_times": {"this_property": ["The learned potential PET-OMat, first guess at the structure, which DFT may not use (24 atoms): 10 s on 4 vCPUs (Intel Xeon).", "The learned potential PET-OMat, screening and relaxations of candidate slabs, 3 runs (at most 128 atoms): from 2.2 min (1 face) to 12 min (13 faces) on 16 vCPUs, summing to 17 min.", "r²SCAN relaxation in a fixed cell, 8 runs (cell with vacuum): from 13 s (24 atoms, 16 k-points, 7 steps) to 1.8 min (120 atoms, 8 k-points, 7 steps) on 16 vCPUs (AMD EPYC), summing to 6.1 min.", "r²SCAN single point, 10 runs: from 11 s (48 atoms, 45 k-points) to 61 s (48 atoms, 25 k-points, cell with vacuum) on 16 vCPUs, summing to 5.6 min.", "r²SCAN single point, 7 runs: from 11 s (24 atoms, 9 k-points, cell with vacuum) to 42 s (72 atoms, 6 k-points, cell with vacuum) on 4 vCPUs (AMD EPYC), summing to 2.6 min.", "r²SCAN single point with band energies, 4 runs (cell with vacuum): from 60 s (48 atoms, 25 k-points, bands at 56 k-points) to 2.0 min (120 atoms, 10 k-points, bands at 21 k-points) on 16 vCPUs (AMD EPYC), summing to 6.5 min.", "r²SCAN single point with band energies, 2 runs (24 atoms, 36 k-points, bands at 1 k-point): 11 s each on 4 vCPUs (AMD EPYC).", "HSE06 single point with band energies (24 atoms, 36 k-points, bands at 1 k-point): 33 s on 16 vCPUs (AMD EPYC).", "HSE06 single point, 4 runs (cell with vacuum): from 55 s (24 atoms, 9 k-points) to 23 min (72 atoms, 6 k-points) on 16 vCPUs (AMD EPYC), summing to 40 min.", "Together these used 21 vCPU-hours.", "These runs were for 4 cuts of its faces together."]}}